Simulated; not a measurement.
{"formula": "CeCr(PO4)2", "space_group": "P-3", "property": "refractive index and optical absorption", "method": {"name": "r²SCAN+U by independent particles, moved to HSE06's gap, without excitons, local fields, phonons or spin–orbit coupling", "program": "dft", "known_error": "We have no test on magnets, and in our tests on 54 other crystals with direct gaps over 1.2 eV, it missed the refractive index measured below the gap by 3% on average."}, "notes": ["Spin–orbit coupling, which is left out, splits a partly filled f shell, and may change the gap and this spectrum markedly.", "The onsets share the error of HSE06's gap. In our tests on 44 magnetic insulators of 3d metals, HSE06 missed the measured gap, mostly an edge of absorption, by 0.7 eV on average, and was usually too wide.", "The remaining notes are on the crystal's structure and ground state.", "In our tests on oxides, the gap in r²SCAN with a U missed measured ones by 0.5 eV on average, and was about as often too wide as too narrow.", "r²SCAN+U can choose the wrong magnetic order, or give one to a crystal that really has none."], "caution": "Some of these results are doubtful; see the notes after them.", "values": {"refractive_index_at_long_wavelengths": 1.75, "electronic_permittivity": 3.06, "refractive_index_at_589_nm": 1.77, "refractive_index_at_589_nm_by_polarisation": {"across c": 1.76, "along c": 1.78}, "birefringence_at_long_wavelengths": 0.025, "birefringence_at_589_nm": 0.026, "abbe_number": 66, "onset_of_direct_absorption_at_1_per_μm_eV": 6.2, "onset_above_band_gap_eV": 1.48, "onset_of_direct_absorption_at_10_per_μm_eV": 7.04, "direct_absorption_at_589_nm_per_μm": 0, "efficiency_of_an_ideal_solar_cell_0.5_μm_thick_by_direct_absorption_percent": 0.0}, "structure": {"cell": {"a": 4.889, "c": 6.862}, "sites": [["Ce", "1a", 0, 0, 0], ["Cr", "1b", 0, 0, 0.5], ["P", "2d", "1/3", "2/3", 0.2496], ["O", "2d", "1/3", "2/3", 0.0262], ["O", "6g", 0.0769, 0.3367, 0.3152]], "relaxed_in": "r²SCAN+U (U = 1 eV on Ce and 1 eV on Cr)", "starting_structure": "a calculated one from the Alexandria database"}, "ground_state": {"method": "r²SCAN+U", "program": "dft", "energy_above_hull_meV_per_atom": 31, "magnetic_order": "ferrimagnetic", "kind_of_order_is_decided_in_this_method": false}, "notes_on_the_results": {"notes": ["Every transition is moved up by 2.77 eV, which makes the least direct gap 4.78 eV, as in HSE06. The band gap in HSE06 is 4.72 eV, and without a phonon or the flip of a spin nothing is absorbed between the two.", "The transition across r²SCAN+U's least direct gap, at A, is forbidden or nearly so: its Kane energy 2|p|²/m is under 0.01 eV. No transition at that point up to 3.0 eV higher has a mean Kane energy of 1 eV.", "Direct absorption that is under 1 per μm, but can still matter in a thick piece, begins at the least direct gap of 4.78 eV.", "Some polarisation reaches 1 per μm at 6.17 eV, but from 6.46 to 6.62 eV none does, and only at 6.71 eV do they all. By axis, it is first reached at 6.63 eV across c and 6.17 eV along c. In between, the strongest absorption falls back to 0.02 per μm, at 6.55 eV.", "Up to 12 eV, the mean ε₂, smoothed by 0.1 eV, has peaks of 0.56 at 7.1 eV, 2.3 at 8.0 eV, 2.9 at 9.3 eV and 3.2 at 10.4 eV.", "The shift exceeds the gap that it corrects, so the strength of the absorption near the edge is uncertain. Where that absorption is strong, the index is uncertain too, even at long wavelengths. In a magnet one shift for all transitions is crude, and those within an ion's own shell, which colour many such crystals, are missing. r²SCAN+U misplaces the f levels of Ce, so the transitions from or to them are unreliable.", "A weaker band lies below the main absorption, and the onset at 1 per μm may be either's.", "The remaining notes are on the crystal's structure and ground state.", "The magnetic order is undecided, since the lowest states are too close to rank with confidence."]}, "run_times": {"this_property": ["HSE06 single point with band energies (12 atoms, 48 k-points, bands at 3 k-points, spin-polarised): 2.5 min on 16 vCPUs (Intel Xeon).", "r²SCAN+U single point with independent-particle optics, 2 runs (12 atoms, 288 k-points, spin-polarised): 29 s (1 k-point for the optics, 34 empty bands) and 2.1 min (50 empty bands, k·p interpolation between the k-points) on 16 vCPUs (Intel Xeon).", "Together these used 81 vCPU-minutes."]}}